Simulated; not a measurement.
{"formula": "Mg5Au2In2", "space_group": "Cmce", "property": "Bader charges", "method": {"name": "r²SCAN, with Bader's analysis of the density", "program": "our DFT code", "known_error": "In our tests on over 100 crystals, our DFT code's and VASP's mean charges of an element differed by 0.01 e in the median, and by about 0.3 e at most, in perchlorates, where our DFT code's match a calculation with all the electrons."}, "notes": ["A Bader charge is not an oxidation state: in a salt it's usually smaller, and in an alloy it also counts how the atoms share the space.", "Our own script averages the atoms' charges, and gives any maximum of the density on a bond between two like atoms of a non-metal or metalloid to those atoms.", "Electrons between the atoms, as in an electride, count as an atom's unless the density has a maximum there.", "The values leave out spin–orbit coupling."], "structure": {"cell": {"a": 14.611, "b": 7.339, "c": 7.377}, "sites": [["Mg", "4a", 0, 0, 0], ["Mg", "16g", 0.118, 0.1613, 0.3361], ["Au", "8f", 0, 0.1384, 0.6382], ["In", "8d", 0.2152, 0, 0]], "relaxed_in": "r²SCAN", "starting_structure": "a calculated one from the Alexandria database"}, "values": {"mean_charges_e": {"Mg": 1.52, "Au": -2.39, "In": -1.4}, "mean_basin_volumes_Å3": {"Mg": 7.3, "Au": 37.8, "In": 42.8}}, "ground_state": {"method": "r²SCAN", "program": "our DFT code", "energy_above_hull_meV_per_atom": 74, "magnetic_order": "none"}, "run_times": {"this_property": ["Our DFT code, r²SCAN single point with Bader charges (18 atoms, 256 k-points): 87 s on 16 vCPUs (Intel Xeon)."]}}